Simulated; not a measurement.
{"step": "CH2CC* → CHCC* + H*", "face": "Rh(211)", "about": "Part of a network of reactions for the thermal atomic layer deposition of Rh on itself. The slab was cut from the crystal at rev-vdW-DF2's lattice (a = 3.811 Å), and is 8.4 Å thick, with its lowest 50% of atoms held. It has (111) terraces three atoms wide, between (100) steps. In rev-vdW-DF2's tests of this slab with Cl, CO and an adatom, a finer k-mesh than the energies' moved an energy of adsorption by up to 0.02 eV (1.3%), a wider cell (where the site was the same) by 0.006 eV (0.4%), and more held layers by 0.03 eV (1.7%), where the percentages are of those energies' mean size. The clean slab has no moment in rev-vdW-DF2, but r²SCAN+rVV10 has a magnetic state that is 2 meV an atom lower, which isn't used.", "method": "Plane-wave PAW DFT in our DFT code. rev-vdW-DF2 made the structures and vibrations, from starts that learned potentials proposed, and r²SCAN+rVV10, optB88-vdW and RPBE are single points on those structures. optB88-vdW is close kin to rev-vdW-DF2, so their agreement shows little, and RPBE has no dispersion, so it binds large fragments too weakly. A star marks what is adsorbed. Each fragment is alone in its cell on a clean face, where a film that grows is crowded and rough. Energies are electronic, with no zero-point energy unless they say so. The slab is Rh72, with its lowest 36 atoms held, in a cell of 1.07 nm² by 25 Å, with a dipole correction. Its k-mesh is 2×2 shifted for structures and 3×3 for energies, which are extrapolated from a Gaussian smearing of 0.2 eV. Each energy had a search for lower electronic states. rev-vdW-DF2's also tested for a magnet, and the other methods have spin only where it found one. Wavenumbers are with the slab held still, so by the reduced mass the stretch of a bond to one of its atoms is too low, by up to about half where that atom is much the lighter. Reactants and products are each at their lowest found, and apart, from runs that aren't among those timed here. Atoms count as bonded within 1.22 times the sum of their covalent radii plus 0.1 Å, and hollows of different stacking aren't told apart.", "search": "The learned potential PET-MAD began 18 scans and 40 guesses with the bonds half made, and refined the lowest, which it also tried at 24 other places. Another learned potential climbed from 32 copies of the lowest tops. DFT tried 4 of the lowest paths, and a lower one may exist. Moves between sites and conformers are taken to be faster than the step. One calculator jumped between all these structures, which is the likely cause of any warning on its trajectory's energy.", "known_errors": ["Against 15 barriers of small molecules on Ru, Rh, Ir and NiAl, derived from measurements (three are those of functionals that match molecular beams, one of them RPBE), the mean absolute error was 0.41 eV (46% of the mean size) in rev-vdW-DF2, 0.50 (55%) in r²SCAN+rVV10, 0.35 (39%) in optB88-vdW and 0.16 (18%) in RPBE. On average rev-vdW-DF2 put the 7 from the gas 0.56 eV (77%) too low, the 5 splittings on the surface 0.29 eV (31%) too low and the 3 recombinations 0.28 eV (22%) too high. In rev-vdW-DF2, 29 differences between them of over 0.2 eV (0.87 on average) were 58% off, and 86% had the right sign. So rev-vdW-DF2 missed our pass mark (0.2 eV and 25%, with differences under 50% off and 85% right in sign). RPBE met it. Trends between faces are barely tested. No measured case had a halogen, a precursor or a large ligand, or was on Mo or a silicide.", "A random 162 steps were searched again on PET-MAD alone, about three times as hard and from another seed. In rev-vdW-DF2 its top was over 0.1 eV lower (about 14% of a typical barrier) in 24, and that much higher in 11. Only 10 of the lower ones were converged saddles that lead to the products, and those were at most 0.5 eV lower.", "As a test of the program alone, VASP made r²SCAN+rVV10 single points on the same structures for 1099 steps of smaller fragments without spin. Its barriers differed from our DFT code's by a mean 0.004 eV (0.6% of their mean size), and by at most 0.03."], "outcome": "The top is a saddle that was converged on DFT's forces, with a negative curvature along its mode. DFT relaxations from its two sides gave the structures before and after it. Those could stop at 0.05 eV/Å, so either may be a shelf and no true minimum.", "top_above_the_reactants_eV": {"rev-vdW-DF2": 0.96, "r²SCAN+rVV10": 0.94, "optB88-vdW": 1.04, "RPBE": 1.05, "range": "0.11 eV, 11% of their mean size (0.10 eV without RPBE)"}, "reaction_energy_eV": {"rev-vdW-DF2": 0.3, "r²SCAN+rVV10": 0.24, "optB88-vdW": 0.35, "RPBE": 0.38, "range": "0.14 eV, 44% of their mean size (0.11 eV without RPBE)", "signs": "agree"}, "rates": {"about": "By transition-state theory, at kT/h over the highest in free energy of the top and the two sides, with no tunnelling, diffusion or count of equivalent paths. Where two fragments meet, a constant is per site, and is to be multiplied by both coverages. The adsorbate's atoms vibrate harmonically on a rigid slab, with imaginary modes and those under 50 cm⁻¹ raised to that, which understates the entropy of what is loosely bound.", "°C": [200, 300, 400], "forward": {"rev-vdW-DF2_zero_point_change_to_the_top_eV": -0.17, "rev-vdW-DF2_prefactor_over_the_top_at_300_°C_per_s": "1.2e+13", "log10_rate_constant_per_s": {"rev-vdW-DF2": [4.6, 6.1, 7.2], "r²SCAN+rVV10": [4.7, 6.3, 7.4], "optB88-vdW": [3.6, 5.4, 6.6], "RPBE": [3.6, 5.4, 6.6], "range": [1.1, 0.9, 0.8], "range_without_RPBE": [1.1, 0.9, 0.8]}}, "backward": {"rev-vdW-DF2_zero_point_change_to_the_top_eV": 0.0, "rev-vdW-DF2_prefactor_over_the_top_at_300_°C_per_s": "6.8e+12", "log10_rate_constant_per_s": {"rev-vdW-DF2": [5.8, 7.1, 7.9], "r²SCAN+rVV10": [5.3, 6.7, 7.6], "optB88-vdW": [5.4, 6.8, 7.7], "RPBE": [5.8, 7.0, 7.9], "range": [0.5, 0.4, 0.3], "range_without_RPBE": [0.5, 0.4, 0.3]}}}, "in_rev-vdW-DF2": {"apart": {"CH2CC*": "C to 3 Rh; C to 2 Rh; C to 1 Rh", "CHCC*": "C to 3 Rh; C to 2 Rh (×2)", "H*": "H to 2 Rh"}, "along_the_path": {"before": {"eV_against_the_top_on_the_structures_mesh": -0.96, "parting_C3–H4_Å": 1.09, "bonded": "C to 3 Rh; C to 2 Rh; C to 1 Rh"}, "top": {"eV_against_the_top_on_the_structures_mesh": 0.0, "parting_C3–H4_Å": 1.55, "bonded": "C to 3 Rh; C to 2 Rh (×2); H to 1 Rh"}, "after": {"eV_against_the_top_on_the_structures_mesh": -0.61, "parting_C3–H4_Å": 3.15, "bonded": "C to 3 Rh; C to 2 Rh (×2); H to 3 Rh"}}, "at_the_top": {"bonds_to_the_slab_Å": {"C1–Rh(s)": [1.99, 2.04, 2.04], "C2–Rh(s)": [2.14, 2.17], "C3–Rh(s)": [2.12, 2.13], "H4–Rh(s)": [1.64]}, "own_bonds_Å": {"C1–C2": 1.37, "C2–C3": 1.36, "C3–H5": 1.09}, "bader_charge_e": -0.53, "bader_charges_e": {"C1": -0.24, "C2": -0.28, "C3": -0.12, "H4": -0.0, "H5": 0.12}, "work_function_eV": {"clean": 5.15, "with_it": 4.82}, "d_band_centre_of_the_bonded_atoms_when_clean_eV": -1.76, "largest_move_of_a_slab_atom_Å": 0.16, "wavenumbers_cm-1": "794i 270 279 324 363 394 408 445 517 744 961 1046 1573 1878 3108", "structure_Å": "C1 0.00 0.00 0.08; C2 -0.70 -0.87 0.87; C3 -1.39 -1.71 1.71; H4 -2.94 -1.65 1.69; H5 -1.32 -1.89 2.78; Rh(s) -1.27 0.63 -1.39; Rh(s) 0.86 -1.13 -1.38; Rh(s) 1.18 1.46 -0.57; Rh(s) -2.73 -1.14 0.15; Rh(s) -0.60 -2.88 0.14"}}, "run_times": ["a search for a fragment's poses with the learned potential PET-MAD (77 atoms): 421 s on 16 vCPUs (AMD EPYC).", "a search for a step's saddles with the learned potential PET-MAD (77 atoms): 1,008 s on 16 vCPUs (AMD EPYC).", "rev-vdW-DF2 search for a saddle and its ends in our DFT code, with the learned potential PET-MAD choosing the steps, 2 runs (77 atoms): 451 to 3,103 s each on 16 vCPUs (AMD EPYC, Intel Xeon).", "rev-vdW-DF2 relaxation of a slab in our DFT code (72 atoms): 34 s on 16 vCPUs (AMD EPYC).", "rev-vdW-DF2 single point on a slab in our DFT code, with a search for lower electronic states, 3 runs (72 to 77 atoms): 25 to 995 s each on 16 vCPUs (AMD EPYC, Intel Xeon).", "r²SCAN+rVV10 single point on a slab in our DFT code, with a search for lower electronic states, 2 runs (72 to 77 atoms): 122 to 267 s each on 16 vCPUs (AMD EPYC, Intel Xeon).", "optB88-vdW single point on a slab in our DFT code, with a search for lower electronic states, 2 runs (72 to 77 atoms): 38 to 128 s each on 16 vCPUs (AMD EPYC).", "RPBE single point on a slab in our DFT code, with a search for lower electronic states, 2 runs (72 to 77 atoms): 29 to 53 s each on 16 vCPUs (AMD EPYC).", "searches for saddles and their ends with a learned potential, and not DFT (77 atoms): 14 s on one shared H100.", "rev-vdW-DF2 force constants of an adsorbate by finite differences in our DFT code (77 atoms): 2,264 s on 16 vCPUs (Intel Xeon)."]}